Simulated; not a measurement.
{"formula": "Nb4Ni2C", "space_group": "Fd-3m", "property": "optical response and colour of a metal", "method": {"name": "r²SCAN", "program": "dft", "known_error": "In our tests on 21 metals, its reflectance near 633 nm missed the measured one by 4 percentage points in the median, but by 19 to 28 in copper, TiN and AuAl₂, and in an earlier test by 38 in VN."}, "notes": ["The spectrum is that of independent particles, without local fields or spin–orbit coupling. The free electrons' damping isn't calculated, but taken as 0.1 eV. The transitions between bands are smeared by 0.1 eV, and their lifetimes, which would smooth peaks and dips, are left out.", "A reflectance is a flat surface's at normal incidence, and the colour is that of its mirror reflection in daylight. They and ε are means over polarisations. The film is free-standing and has that mean ε, and the sunlight is AM1.5G. The sphere is far smaller than the wavelength, and a value for a range is a mean over photon energy. The dip is the lowest clear local minimum from 390 to 750 nm, and its place is only rough.", "The lowest plasmon is taken as the first energy at which ε₁ rises through zero with an ε₂ under 2, or under 5 if that zero is sharp. The strongest peak of energy loss can lie far higher. Over 8 eV ε₁ often grazes zero, so the plasmon can be many eV wide, and another zero could have counted. Its energy hasn't been tested against measurement."], "values": {"unscreened_plasma_energy_of_free_electrons_eV": 1.67, "lowest_plasmon_eV": 20.69, "interband_onset_eV": null, "reflectance_percent": {"450 nm": 52, "550 nm": 54, "633 nm": 55, "650 nm": 56}, "permittivity_at_633_nm": {"ε1": 2.9, "ε2": 24}, "dip_in_reflectance": {"wavelength_nm": 440, "reflectance_percent": 52}, "interband_ε2": {"0.5 eV": 70, "0.75 eV": 53, "1 eV": 43, "1.25 eV": 34, "1.5 eV": 30, "2 eV": 23, "3 eV": 20, "5 eV": 11}, "colour_CIELAB": {"L*": 79, "a*": -1, "b*": 1, "C*": 2}, "sunlight_absorbed_by_an_opaque_piece_percent": 42, "daylight_through_a_10_nm_film_percent": 18, "absorption_of_a_small_sphere_in_water_um2_per_um3": {"400 to 700 nm": 11, "700 to 1350 nm": 4.0}, "mean_interband_ε2_from_800_to_2500_nm": 44}, "structure": {"origin_choice": 2, "cell": {"a": 11.66}, "sites": [["Nb", "16c", 0, 0, 0], ["Nb", "48f", 0.4414, 0.125, 0.125], ["Ni", "32e", 0.2038, 0.2038, 0.2038], ["C", "16d", 0.5, 0.5, 0.5]], "relaxed_in": "r²SCAN", "starting_structure": "a calculated one from the Materials Project"}, "ground_state": {"method": "r²SCAN", "program": "dft", "energy_above_hull_meV_per_atom": 0, "magnetic_order": "none"}, "notes_on_the_results": {"notes": ["The mean ε₁ first rises through zero at 0.61 eV, but with an ε₂ of 61 that is too damped to count as a plasmon. The lowest zero that is sharp, or has little loss, is the plasmon at 20.69 eV.", "The mean ε₂ of the transitions between bands is already over 1 at 0.3 eV, the lowest energy that is looked at, so no onset is given. A clear window, in which it stays under 1 just above the plasmon, is looked for only where the plasmon lies under 5 eV.", "The absorption of a small sphere of it in water has no strong, clear peak between 0.5 and 5 eV, but rises to 50 μm² per μm³ by 5 eV. The sphere's plasmon needs ε₁ near −3.5 and a small ε₂."]}, "run_times": {"this_property": ["r²SCAN single point with independent-particle optics (28 atoms, 6×6×6 k-mesh, 242 empty bands): 17 min on 16 vCPUs (AMD EPYC)."]}}